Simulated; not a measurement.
{"formula": "Ni4B3", "space_group": "Pnma", "property": "relaxed structure and ground state", "method": {"name": "BLYP", "program": "dft", "in_general": "The crystal is relaxed with density functional theory in a plane-wave PAW code, using BLYP, a GGA functional, with spin. DFT starts from a learned potential's guess (PET-MAD or PET-OMat) where that lies near the starting structure, and from the starting structure too where the guess goes far. A few collinear magnetic orders are tried wherever a moment survives, and the relaxation keeps the starting symmetry unless such an order lowers it. All this is at 0 K, for perfectly ordered crystals, without zero-point energy, spin–orbit coupling, a Hubbard U or long-range dispersion forces."}, "values": {"volume_Å3_per_atom": 8.8, "density_g_per_cm3": 7.2, "formation_energy_eV_per_atom": -0.155, "band_gap_eV": 0.0, "magnetic_order": "none"}, "structure": {"cell": {"a": 12.161, "b": 3.024, "c": 6.704}, "sites": [["Ni", "4c", 0.0487, 0.25, 0.253], ["Ni", "4c", 0.125, 0.25, 0.6796], ["Ni", "4c", 0.3012, 0.25, 0.8881], ["Ni", "4c", 0.35, 0.25, 0.5013], ["B", "4c", 0.0236, 0.25, 0.9436], ["B", "4c", 0.2441, 0.25, 0.1927], ["B", "4c", 0.4639, 0.25, 0.9786]], "relaxed_in": "BLYP", "starting_structure": "a measured one from the Crystallography Open Database", "before_relaxation": {"space_group": "Pnma", "cell": {"a": 11.954, "b": 2.982, "c": 6.568}, "sites": [["Ni", "4c", 0.0503, 0.25, 0.249], ["Ni", "4c", 0.1244, 0.25, 0.6675], ["Ni", "4c", 0.2998, 0.25, 0.8788], ["Ni", "4c", 0.3516, 0.25, 0.4912], ["B", "4c", 0.0315, 0.25, 0.9328], ["B", "4c", 0.2435, 0.25, 0.1792], ["B", "4c", 0.4644, 0.25, 0.9815]]}}, "measured": ["Measured at an unlisted temperature: a = 11.954 Å, b = 2.982 Å and c = 6.568 Å (Acta Chemica Scandinavica, 1967; COD 1510943). The relaxed volume is 5.3% larger. In the measured cell, the relaxed fractional coordinates put every atom within 0.12 Å of its measured place. One B atom's 2 nearest B in the measured crystal lie at a mean of 1.89 Å, and in the relaxed one the same atoms lie at a mean of 1.79 Å. Either the calculation or the measurement may be at fault, since published coordinates are often much less sure than the cell."], "notes_on_the_results": {"notes": ["Relaxed Ni₄B₃: space group Pnma, 28 atoms in the primitive cell, 8.80 Å³ per atom, 7.20 g/cm³", "Neighbours: Ni1 has 7 B at 2.07 to 2.41 Å and 6 Ni (2 at 2.54, 2 at 2.58 and 2 at 2.64 Å). Ni2 has 6 B at 2.16 to 2.30 Å and 7 Ni at 2.56 to 2.65 Å. Ni3 has 4 B (3 at 2.07 and 1 at 2.16 Å) and 8 Ni at 2.50 to 2.66 Å. Ni4 has 6 B at 2.14 to 2.44 Å and 7 Ni at 2.50 to 2.66 Å. B1 and B3 have 2 B at 1.77 to 1.79 Å (116 to 117° apart) and 7 Ni at 2.07 to 2.30 Å. B2 has 9 Ni at 2.07 to 2.44 Å.", "Formation energy: −0.155 eV per atom, from ferromagnetic fcc Ni (space group Fm-3m) and α-rhombohedral B (space group R-3m).", "Magnetism: no moments. No lower state came from starting with parallel or opposed spins.", "Band gap (BLYP): none, so it is a metal. The density of states at the Fermi level, averaged over about 0.1 eV, is 0.42 per eV per atom."]}, "run_times": {"this_calculation": ["The learned potential PET-OMat, first guess at the structure, which DFT may not use (28 atoms): 8 s on 4 vCPUs (Intel Xeon).", "BLYP single point, 2 runs (28 atoms): 18 s (128 k-points, light settings) and 22 s (42 k-points, spin-polarised) on 4 vCPUs (AMD EPYC).", "BLYP single point, 9 runs: from 8 s (28 atoms, 128 k-points, spin-polarised, light settings) to 50 s (56 atoms, 64 k-points, spin-polarised, light settings) on 16 vCPUs (AMD EPYC), summing to 3.1 min.", "BLYP relaxation (28 atoms, 168 k-points, 7 steps): 16 s on 16 vCPUs (AMD EPYC).", "BLYP single point with band energies (28 atoms, 168 k-points, bands at 187 k-points): 17 s on 16 vCPUs (AMD EPYC).", "Together these used 61 vCPU-minutes."]}}